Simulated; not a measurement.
{"material": "amorphous SiO₂/largely crystalline HfO₂ with an oxide layer of 75% La and 25% Sn", "family": "dipole layers between amorphous silica and largely crystalline hafnia", "design": {"dopant": "Sn", "codopant": "La", "share": 75}, "added_cations_1e14_per_cm2": {"La": 5.44, "Sn": 1.81}, "method": "Learned potentials made this structure. NEP89 quenched the two films, and PET-MAD relaxed them, and then, with every mass set to 25 u, melted the middle of the stack at 5000 K, held it at 3200 K for 4.5 ps, cooled it to 1400 K in 9 ps and then to 100 K, and relaxed it. r²SCAN at 500 eV (PAW, Γ point, dipole correction) then relaxed it for up to 12 steps, towards 0.12 eV/Å. Atoms tagged 0 stayed where the potentials put them, and those tagged 2 moved as one body. The undoped stacks' and crystalline oxides' values were calculated beforehand in the DFT code, with the same PAW files. A threshold shift is the vacuum step of a blank, which is the same stack with a layer of HfO₂, less this stack's.", "check_against_measurements": "This method missed its check: for six elements, differences between mean shifts were 0.32 V off, where 0.25 was allowed and predicting no change gives 0.44. That supports a large change's direction, and not its size. The other quantities are unchecked. No measured shift was compared for Sn.", "limits": "There is no silicon channel, gate metal or fixed charge, and the layer was put at the interface by hand. The potentials have no explicit long-range electrostatics. PET-MAD's energies favour large dipoles more than r²SCAN's do, so it probably exaggerates differences between layers. The slab's free faces can set its gap. The melt's height is fixed by an assumed volume for each oxide, which the added thickness mostly repeats.", "note": "This is one small glass. Its step scatters from glass to glass by 0.6 to 1.2 V, depending on the layer, so only the mean of many is a prediction. A state's shares are as the DFT code divides it among the atoms, and another division would give other shares.", "zero_of_the_shifts": "The blank only adds HfO₂ to HfO₂, which should shift nothing, yet its vacuum step lies 0.26 ± 0.05 V from that of the stack with no layer, for an unknown cause. So the zero of these shifts is unsure by about that much, and those from the blank were mostly more negative than the measured ones.", "threshold_shift_of_all_cells_V": {"mean": -0.511, "standard_error": 0.065, "cells": 123, "mean_from_the_stack_with_no_layer": -0.237}, "r2SCAN": {"vacuum_step_hafnia_less_silica_eV": -0.802, "slab_gap_eV": 3.322, "highest_filled_state_shares": {"Si": 0.0, "O": 0.96, "Hf": 0.04, "La": 0.0, "Sn": 0.0}, "lowest_empty_state_shares": {"Si": 0.06, "O": 0.57, "Hf": 0.0, "La": 0.02, "Sn": 0.34}, "threshold_shift_V": -1.064, "largest_force_left_eV_per_angstrom": 0.081, "dopants": {"La": {"effective_coordination_number": 5.67, "oxygen_bond_angstrom": 2.452, "share_of_its_oxygens_on_Si": 0.42, "share_of_its_oxygens_on_Hf": 0.58}, "Sn": {"effective_coordination_number": 4.79, "oxygen_bond_angstrom": 2.001, "share_of_its_oxygens_on_Si": 0.4, "share_of_its_oxygens_on_Hf": 0.6}}, "Si_O_Si_bridges": 42, "oxygens_on_one_Si": 12, "O_O_bonds": 0}, "structure_from_the_learned_potentials": {"cell_angstrom": [10.5, 10.5, 30.0], "elements": "Si O O O O Si O Si O O O O O O O O Si O O O O Si Si O Si Si Si Si O O O O O O O O O Si O O O Si Si O O O Si O Si Si Si Si O O Si O O O O O O O Si Si O O Si Si O Si O O O O O O O Hf O O O O O O Hf Hf Hf Hf Hf Hf Hf O O Hf Hf Hf Hf Hf Hf Hf Hf Hf Hf O O O O O Hf O O O Hf O O Hf O O O O O O O O O O O O O Hf O O Hf O O O O O Hf O O O O O O O La O O O O La O Sn O Sn La O O La O O O La La", "tags": "000001100110010111111111100010001000000110111110011101001001010011111110221112121112121112222121111112212212211121221112221222122211222211122112111111111111111111111", "positions_angstrom": [[9.438, 1.567, 7.615], [3.667, 6.087, 7.774], [10.252, 8.343, 5.994], [7.912, 2.169, 7.767], [0.241, 3.894, 8.896], [10.368, 9.307, 12.124], [6.031, 3.735, 14.518], [0.986, 3.529, 7.522], [6.335, 0.138, 7.529], [7.272, 4.979, 10.956], [6.042, 0.127, 11.656], [3.45, 8.221, 9.297], [4.907, 9.695, 5.637], [1.402, 2.15, 10.959], [9.073, 8.654, 8.493], [6.064, 2.628, 12.118], [9.541, 6.092, 14.322], [3.896, 1.702, 11.187], [2.661, 3.73, 12.636], [9.345, 9.647, 13.367], [6.898, 8.921, 13.679], [6.458, 6.388, 10.826], [6.848, 2.741, 13.539], [9.016, 7.53, 14.853], [10.437, 5.118, 9.878], [6.342, 1.71, 7.884], [2.511, 9.424, 8.707], [1.383, 8.343, 6.198], [3.222, 6.608, 12.42], [2.467, 2.821, 7.645], [5.47, 8.047, 7.578], [5.261, 2.635, 7.068], [8.291, 3.384, 13.022], [9.355, 0.16, 6.834], [1.267, 4.969, 6.848], [10.402, 2.577, 6.759], [9.43, 6.233, 9.234], [3.481, 10.419, 6.049], [10.253, 1.352, 9.009], [1.266, 8.924, 12.745], [5.309, 6.355, 9.701], [2.72, 5.62, 6.528], [5.706, 9.864, 13.056], [9.809, 4.395, 11.207], [5.961, 1.786, 9.505], [5.843, 6.594, 12.301], [2.604, 2.186, 12.058], [7.583, 8.795, 6.249], [6.082, 9.27, 6.714], [5.505, 1.554, 11.047], [8.349, 8.947, 14.438], [8.97, 7.7, 9.784], [2.229, 6.995, 5.764], [10.242, 0.238, 11.366], [9.071, 9.065, 6.905], [2.196, 9.582, 5.479], [4.505, 8.815, 12.631], [1.453, 8.596, 7.804], [3.56, 4.339, 5.861], [7.462, 7.574, 10.364], [3.37, 10.364, 7.689], [9.861, 8.19, 11.04], [4.518, 7.212, 8.586], [3.714, 2.834, 6.548], [7.343, 1.446, 14.333], [8.637, 5.912, 12.988], [4.546, 7.226, 13.013], [8.44, 4.636, 12.021], [5.001, 0.189, 14.244], [0.668, 0.906, 10.243], [1.785, 10.306, 9.815], [3.457, 1.497, 5.618], [0.259, 9.868, 22.495], [3.764, 2.094, 22.703], [3.502, 0.599, 16.324], [0.069, 8.801, 18.854], [3.914, 3.494, 18.834], [7.262, 0.622, 24.083], [5.581, 3.48, 20.86], [7.258, 9.868, 22.496], [2.029, 8.574, 20.822], [5.689, 5.959, 20.394], [2.017, 4.088, 20.792], [5.51, 7.029, 24.514], [7.377, 4.856, 20.428], [3.762, 0.62, 24.082], [9.009, 2.138, 18.895], [7.177, 10.08, 20.285], [1.943, 7.803, 18.793], [2.01, 8.459, 22.979], [9.011, 3.212, 22.999], [9.009, 4.586, 24.468], [2.012, 1.772, 24.519], [5.873, 7.33, 18.864], [5.511, 8.459, 22.979], [0.227, 10.259, 20.369], [1.736, 0.736, 17.275], [5.567, 2.388, 19.018], [4.018, 6.619, 16.459], [3.886, 4.792, 20.301], [3.484, 10.152, 20.446], [7.26, 5.879, 24.093], [3.76, 5.879, 24.093], [5.488, 8.72, 20.626], [9.01, 7.028, 24.514], [5.509, 9.833, 24.446], [2.651, 9.755, 18.589], [2.009, 4.586, 24.468], [5.512, 3.211, 23.0], [4.957, 8.356, 17.372], [9.069, 5.999, 20.816], [0.215, 1.008, 18.669], [0.26, 5.878, 24.092], [2.134, 7.294, 16.85], [3.759, 4.619, 22.514], [0.262, 0.622, 24.082], [5.576, 5.791, 17.383], [1.534, 2.557, 16.407], [7.195, 0.912, 18.69], [0.26, 4.62, 22.512], [5.51, 4.587, 24.467], [7.261, 4.621, 22.513], [1.956, 0.786, 20.769], [0.261, 2.097, 22.703], [9.014, 9.831, 24.447], [2.009, 7.028, 24.512], [10.311, 3.753, 18.648], [3.761, 7.342, 22.697], [0.26, 7.342, 22.695], [9.011, 8.458, 22.979], [7.446, 8.7, 18.812], [9.018, 3.403, 20.828], [2.013, 3.211, 22.999], [9.012, 1.771, 24.521], [7.26, 7.342, 22.696], [7.263, 2.097, 22.704], [8.955, 0.745, 20.496], [5.153, 0.746, 20.115], [0.144, 4.69, 20.384], [5.514, 1.771, 24.521], [2.012, 9.834, 24.447], [3.472, 6.486, 19.149], [8.961, 8.78, 20.9], [3.756, 9.867, 22.494], [7.741, 6.19, 18.676], [8.765, 2.336, 16.85], [0.974, 4.772, 16.855], [3.148, 4.862, 15.976], [8.262, 9.87, 15.744], [7.28, 3.543, 18.865], [0.496, 6.28, 19.05], [2.66, 9.685, 14.383], [9.361, 5.056, 15.548], [9.15, 7.466, 19.374], [0.838, 10.357, 15.818], [1.736, 5.439, 12.329], [9.59, 1.34, 15.043], [4.512, 7.2, 14.628], [5.6, 2.319, 16.966], [6.086, 0.01, 16.502], [0.621, 5.905, 13.889], [1.281, 5.801, 10.47], [2.424, 1.325, 13.407], [3.81, 2.736, 15.31], [7.234, 4.289, 16.569]]}, "structure_after_r2SCAN": {"cell_angstrom": [10.5, 10.5, 30.0], "elements": "Si O O O O Si O Si O O O O O O O O Si O O O O Si Si O Si Si Si Si O O O O O O O O O Si O O O Si Si O O O Si O Si Si Si Si O O Si O O O O O O O Si Si O O Si Si O Si O O O O O O O Hf O O O O O O Hf Hf Hf Hf Hf Hf Hf O O Hf Hf Hf Hf Hf Hf Hf Hf Hf Hf O O O O O Hf O O O Hf O O Hf O O O O O O O O O O O O O Hf O O Hf O O O O O Hf O O O O O O O La O O O O La O Sn O Sn La O O La O O O La La", "tags": "000001100110010111111111100010001000000110111110011101001001010011111110221112121112121112222121111112212212211121221112221222122211222211122112111111111111111111111", "positions_angstrom": [[9.438, 1.567, 7.615], [3.667, 6.087, 7.774], [10.252, 8.343, 5.994], [7.912, 2.169, 7.767], [0.241, 3.894, 8.896], [10.376, 9.331, 12.09], [5.995, 3.868, 14.371], [0.986, 3.529, 7.522], [6.335, 0.138, 7.529], [7.317, 4.988, 10.875], [6.064, 0.221, 11.594], [3.45, 8.221, 9.297], [4.907, 9.695, 5.637], [1.379, 2.207, 10.908], [9.073, 8.654, 8.493], [6.034, 2.74, 12.021], [9.513, 6.182, 14.219], [3.874, 1.769, 11.133], [2.625, 3.798, 12.58], [9.336, 9.703, 13.303], [6.889, 8.952, 13.563], [6.475, 6.384, 10.796], [6.808, 2.833, 13.441], [8.984, 7.602, 14.78], [10.465, 5.142, 9.851], [6.342, 1.71, 7.884], [2.511, 9.424, 8.707], [1.383, 8.343, 6.198], [3.258, 6.62, 12.208], [2.467, 2.821, 7.645], [5.47, 8.047, 7.578], [5.261, 2.635, 7.068], [8.296, 3.415, 12.958], [9.355, 0.16, 6.834], [1.267, 4.969, 6.848], [10.402, 2.577, 6.759], [9.43, 6.233, 9.234], [3.481, 10.419, 6.049], [10.253, 1.352, 9.009], [1.268, 8.92, 12.701], [5.324, 6.345, 9.675], [2.72, 5.62, 6.528], [5.692, 9.885, 12.938], [9.883, 4.456, 11.225], [5.939, 1.83, 9.469], [5.857, 6.579, 12.271], [2.582, 2.252, 11.998], [7.583, 8.795, 6.249], [6.082, 9.27, 6.714], [5.48, 1.625, 11.002], [8.316, 9.016, 14.354], [8.969, 7.701, 9.78], [2.229, 6.995, 5.764], [10.258, 0.262, 11.341], [9.071, 9.065, 6.905], [2.196, 9.582, 5.479], [4.541, 8.847, 12.391], [1.453, 8.596, 7.804], [3.56, 4.339, 5.861], [7.457, 7.591, 10.341], [3.37, 10.364, 7.689], [9.862, 8.199, 11.027], [4.518, 7.212, 8.586], [3.714, 2.834, 6.548], [7.23, 1.514, 14.233], [8.603, 5.977, 12.9], [4.531, 7.288, 12.856], [8.465, 4.672, 11.965], [4.943, 0.158, 14.131], [0.685, 0.925, 10.226], [1.806, 10.33, 9.808], [3.457, 1.497, 5.618], [0.108, 10.044, 22.277], [3.612, 2.27, 22.485], [3.422, 0.778, 16.2], [-0.073, 8.958, 18.629], [3.759, 3.638, 18.631], [7.111, 0.798, 23.866], [5.431, 3.651, 20.647], [7.107, 10.044, 22.279], [1.891, 8.735, 20.6], [5.538, 6.125, 20.166], [1.869, 4.27, 20.576], [5.359, 7.205, 24.297], [7.228, 5.041, 20.225], [3.61, 0.797, 23.864], [8.887, 2.3, 18.72], [7.032, 10.251, 20.092], [1.808, 7.97, 18.568], [1.859, 8.636, 22.762], [8.86, 3.389, 22.781], [8.858, 4.763, 24.251], [1.86, 1.948, 24.301], [5.737, 7.514, 18.66], [5.36, 8.635, 22.761], [0.091, 10.417, 20.157], [1.64, 0.912, 17.109], [5.434, 2.556, 18.829], [3.893, 6.753, 16.288], [3.737, 4.946, 20.085], [3.339, 10.317, 20.241], [7.108, 6.055, 23.876], [3.609, 6.055, 23.875], [5.35, 8.881, 20.421], [8.858, 7.204, 24.297], [5.358, 10.009, 24.228], [2.515, 9.914, 18.39], [1.857, 4.763, 24.25], [5.36, 3.387, 22.782], [4.826, 8.514, 17.16], [8.923, 6.187, 20.602], [0.085, 1.166, 18.474], [0.109, 6.054, 23.874], [2.03, 7.504, 16.62], [3.607, 4.795, 22.296], [0.11, 0.798, 23.865], [5.456, 5.941, 17.198], [1.382, 2.697, 16.187], [7.063, 1.098, 18.525], [0.108, 4.796, 22.295], [5.359, 4.763, 24.25], [7.11, 4.797, 22.295], [1.816, 0.955, 20.549], [0.11, 2.273, 22.486], [8.862, 10.008, 24.23], [1.858, 7.204, 24.295], [10.185, 3.909, 18.46], [3.609, 7.518, 22.48], [0.108, 7.518, 22.478], [8.86, 8.634, 22.762], [7.295, 8.889, 18.604], [8.872, 3.587, 20.621], [1.861, 3.387, 22.781], [8.86, 1.947, 24.303], [7.109, 7.518, 22.479], [7.111, 2.273, 22.487], [8.824, 0.908, 20.306], [5.01, 0.901, 19.903], [-0.001, 4.871, 20.177], [5.362, 1.947, 24.304], [1.86, 10.01, 24.23], [3.319, 6.622, 18.897], [8.817, 8.945, 20.678], [3.604, 10.043, 22.277], [7.606, 6.374, 18.46], [8.637, 2.464, 16.677], [0.885, 4.911, 16.695], [3.035, 5.017, 15.76], [8.206, 9.954, 15.639], [7.146, 3.712, 18.678], [0.381, 6.443, 18.84], [2.643, 9.724, 14.342], [9.316, 5.13, 15.419], [9.01, 7.64, 19.154], [0.776, 10.482, 15.677], [1.724, 5.521, 12.256], [9.528, 1.45, 14.915], [4.383, 7.366, 14.463], [5.494, 2.494, 16.786], [6.038, 0.178, 16.353], [0.597, 6.012, 13.797], [1.325, 5.828, 10.376], [2.4, 1.389, 13.337], [3.712, 2.883, 15.147], [7.138, 4.45, 16.414]]}, "run_times": ["melt and quench of 2 cells with the learned potential PET-MAD, 64 runs (165 atoms): 2,073 to 5,273 s each on 4 vCPUs (AMD EPYC, Intel Xeon).", "r²SCAN relaxation, 128 runs (165 atoms): 131 to 2,076 s each on 16 vCPUs (AMD EPYC, Intel Xeon).", "HSE06 single point, 4 runs (165 atoms): 405 to 463 s each on 16 vCPUs (AMD EPYC)."]}